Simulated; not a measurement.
{"formula": "Sr2MgSbAs", "space_group": "Cmc2_1", "property": "orbital make-up of the electronic states", "method": {"name": "r²SCAN+rVV10, with Löwdin's projections of the states", "program": "our DFT code", "known_error": "In our tests on 61 crystals, our DFT code and VASP agreed within 0.05 eV on a centre and 1 point on a share nine times in ten, but another choice of orbitals often changes a share by 10 to 60% of itself, and typically moves a centre by 0.1 eV, or by 0.3 for an early metal's d and 0.7 for a metal's p."}, "notes": ["Our DFT code projects the states on free atoms' orbitals, made orthogonal by Löwdin's method, and our own script averages over energy, so counts and shares are approximate.", "A shell's centre is the mean energy of the middle 80% of its filled states, over all its element's atoms, and its marks are the means around their 10% and 90% points. Its count includes its share of the bonds, so a formally empty shell has one too.", "Energies are from the valence-band top, and states are counted down to −17 eV. A shell may have gaps between its marks, so its centre is a mean and needn't be a level. Weight in a distant band can pull a mark far out, and the centre too.", "The shares of the highest filled and the lowest empty state are means over any states that are degenerate with them. Those within 0.3 eV can differ, since a flatter band nearby can outweigh that state.", "The rest of the states lies in shells that aren't named, such as most elements' outer s, or in no orbital, as between the atoms. Most metals' empty p shells aren't projected on, so their neighbours' counts and shares take in part of that weight.", "The empty d shell of Sr is projected on for the shares, and not for the counts.", "The d shell of Sr is wide enough to take in part of the neighbours' states, so its weight in the filled states can be too high.", "These states are calculated without spin–orbit coupling, which would split Sb 5p.", "The remaining notes are on the crystal's structure and ground state.", "The gap in r²SCAN+rVV10 is typically 20 to 30% too narrow, by our tests."], "structure": {"cell": {"a": 4.555, "b": 17.025, "c": 8.041}, "sites": [["Sr", "4a", 0, 0.0393, 0], ["Sr", "4a", 0, 0.2129, 0.3603], ["Mg", "4a", 0, 0.403, 0.1572], ["Sb", "4a", 0, 0.4332, 0.7966], ["As", "4a", 0, 0.1697, 0.7377]], "relaxed_in": "r²SCAN+rVV10", "starting_structure": "a calculated one from the Open Quantum Materials Database"}, "values": {"filled_shells": {"Sb 5s": {"electrons_per_atom": 1.8, "centre_eV": -8.42, "lower_mark_eV": -8.7, "upper_mark_eV": -7.2}, "Sb 5p": {"electrons_per_atom": 4.9, "centre_eV": -1.45, "lower_mark_eV": -3.0, "upper_mark_eV": -0.5}, "As 4s": {"electrons_per_atom": 1.8, "centre_eV": -9.86, "lower_mark_eV": -10.0, "upper_mark_eV": -8.9}, "As 4p": {"electrons_per_atom": 5.0, "centre_eV": -1.65, "lower_mark_eV": -3.1, "upper_mark_eV": -0.8}}, "shares_within_0.3_eV_of_the_valence_band_top_percent": {"Sb 5p": 67, "Sr 4d": 16, "As 4p": 14, "the rest": 3}, "shares_within_0.3_eV_of_the_conduction_band_bottom_percent": {"Sr 4d": 69, "As 4p": 3, "Sb 5p": 3, "As 4s": 2, "Sb 5s": 1, "the rest": 22}, "shares_of_the_highest_filled_state_percent": {"Sb 5p": 76, "Sr 4d": 12, "As 4p": 9, "the rest": 2}, "shares_of_the_lowest_empty_state_percent": {"Sr 4d": 78, "As 4p": 2, "Sb 5p": 1, "As 4s": 1, "the rest": 18}}, "ground_state": {"method": "r²SCAN+rVV10", "program": "our DFT code", "energy_above_hull_meV_per_atom": 5, "magnetic_order": "none"}, "run_times": {"this_property": ["Our DFT code, r²SCAN+rVV10 single point with density of states, 2 runs (10 atoms, 108 k-points, 1,183-point k-mesh for the density of states): 58 to 64 s each on 16 vCPUs (AMD EPYC).", "Of these, the runs added for the analysis of the shells (methods run: r²SCAN+rVV10) used 15 vCPU-minutes.", "Of these, the runs added for the analysis of the band edges (methods run: r²SCAN+rVV10) used 17 vCPU-minutes.", "A calculation may also rest on runs that weren't added for it."]}}